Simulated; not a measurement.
{"material": "amorphous Ge₃₇In₂₀Se₄₃", "nominal_atomic_percent": {"Ge": 37.0, "In": 20.0, "Se": 43.0}, "how_its_cells_were_made": "A learned potential (a NEP) cooled 6 melts of about 100 atoms (starting temperature 1200 K) at 0.7 K/ps, under 0.3 GPa, and another, PET-MAD, annealed them. VASP, in r²SCAN+rVV10 without spin, then relaxed each glass's atoms and volume at 0 K. The melts were cooled under a load, which was chosen to bring six trial glasses near their measured densities. So fast a quench leaves more disorder than a real glass has, and the composition may really crystallise or unmix.", "cell": "Number 1 of 6. One cell's values scatter about the glass's.", "atoms_in_the_cell": {"Ge": 37, "In": 20, "Se": 43}, "structure": {"method": "A learned potential's quench, last relaxed in r²SCAN+rVV10 by our DFT code.", "cubic_cell_side_angstrom": 13.792, "positions_angstrom": {"Ge": [[2.02, 10.95, 3.92], [6.06, 6.34, 3.75], [9.72, 0.72, 2.06], [8.73, 5.01, 13.3], [3.1, 9.24, 9.14], [8.8, 0.48, 13.46], [1.67, 6.9, 3.9], [13.7, 5.42, 2.69], [1.94, 11.06, 6.43], [12.09, 4.78, 4.48], [5.56, 4.43, 12.1], [8.41, 4.62, 6.07], [3.63, 6.73, 0.02], [10.84, 9.13, 9.24], [2.36, 13.19, 2.74], [12.82, 3.13, 6.17], [3.8, 6.26, 2.47], [0.51, 1.05, 2.91], [9.02, 9.93, 3.47], [11.9, 5.75, 0.99], [10.03, 7.49, 1.35], [1.19, 3.33, 2.16], [11.92, 1.26, 9.28], [9.85, 4.87, 9.74], [6.38, 13.54, 13.18], [4.26, 2.65, 7.9], [13.64, 10.76, 11.88], [6.07, 1.41, 6.43], [8.86, 3.26, 8.11], [9.89, 12.02, 2.43], [10.86, 2.08, 7.24], [12.21, 0.41, 1.75], [4.4, 4.22, 9.87], [5.06, 7.83, 10.15], [9.72, 4.36, 3.95], [8.33, 5.95, 2.61], [5.65, 6.95, 12.45]], "In": [[1.33, 13.7, 11.85], [11.61, 4.12, 11.59], [6.31, 2.14, 3.27], [11.32, 12.03, 12.07], [3.72, 10.73, 0.43], [11.63, 6.86, 6.1], [0.45, 4.45, 8.07], [11.13, 12.16, 7.87], [1.63, 5.36, 12.71], [13.67, 9.91, 0.71], [2.08, 13.71, 6.42], [3.41, 6.76, 7.25], [7.06, 8.79, 6.72], [7.35, 8.91, 13.39], [8.93, 7.34, 9.98], [7.8, 1.18, 9.47], [4.44, 12.77, 9.29], [0.54, 9.34, 7.99], [6.22, 12.44, 3.41], [4.2, 2.94, 0.11]], "Se": [[11.76, 9.74, 6.97], [13.48, 2.71, 10.36], [5.14, 7.97, 5.26], [2.21, 5.36, 10.08], [3.58, 3.77, 2.66], [2.87, 11.24, 10.66], [9.28, 11.82, 0.04], [10.82, 3.59, 0.32], [8.18, 10.81, 5.52], [9.13, 2.03, 3.98], [13.06, 8.97, 10.36], [5.61, 0.75, 11.09], [7.16, 4.3, 1.29], [5.76, 5.9, 8.79], [6.13, 4.42, 5.3], [7.0, 9.16, 9.37], [10.09, 0.86, 10.84], [13.28, 13.13, 8.98], [1.45, 2.82, 13.57], [10.79, 8.32, 3.64], [0.55, 9.09, 3.25], [12.93, 6.3, 12.62], [2.67, 1.0, 8.74], [4.66, 0.46, 0.91], [11.86, 5.82, 8.65], [2.38, 8.7, 13.3], [12.47, 0.48, 13.2], [8.9, 6.89, 6.73], [13.67, 1.0, 5.25], [10.04, 0.03, 6.32], [6.64, 13.21, 7.85], [5.84, 11.1, 12.72], [4.2, 10.35, 3.01], [4.26, 0.46, 5.0], [9.77, 11.21, 9.9], [2.79, 4.0, 6.57], [7.68, 3.39, 11.72], [7.13, 9.19, 2.21], [12.28, 11.88, 2.6], [1.57, 12.22, 0.6], [0.54, 7.07, 6.63], [9.64, 8.48, 12.29], [4.16, 10.61, 7.33]]}}, "density": {"method": "The volume that VASP's r²SCAN+rVV10 gave after the learned potential's quench.", "known_error": "It was about 4% under the measured density in 32 chalcogenide glasses and films.", "g_per_cm3": 5.3}, "thermal_conductivity": {"method": "Calculated by the harmonic theory of Allen and Feldman, in r²SCAN+rVV10 without spin, by our plane-wave PAW DFT code. That relaxed the cell's atoms again at its volume, to 0.003 eV/Å, and found its force constants by perturbation theory, at 300 eV and Γ. They were interpolated to 4×4×4 wavevectors, with the long-ranged forces of the Born charges. A mode's diffusivity sums its couplings to the others by the heat flux, and we gave that sum's delta function a Gaussian's standard deviation of 0.41 meV, which is four spacings of the lower half of the modes. The modes have Bose–Einstein statistics, and the structure is frozen at every temperature. Anharmonicity, the long free paths of sound waves, any electrons' heat and a film's interfaces are left out.", "known_error": "It usually reads low, and it failed its check on changes. For about 35 chalcogenide glasses and films at room temperature, it gave a median of about 0.75 of the measured value, and 0.6 to 1.15 for eight in ten. Most bulk selenides read about 0.7, as did Ge₂Sb₂Te₅, the best-measured film, while one laboratory's films and two Te-rich glasses mostly read high. It followed the changes among bulk Ge–Ga–Se glasses, but among like tellurides it did worse than assuming none. Other temperatures are unchecked, and many such glasses soften or crystallise below 600 K.", "at_300_k_w_per_m_k": 0.22, "along_x_y_and_z_at_300_k_w_per_m_k": [0.219, 0.217, 0.224], "by_temperature_w_per_m_k": {"100 K": 0.194, "150 K": 0.209, "200 K": 0.215, "250 K": 0.219, "300 K": 0.22, "400 K": 0.222, "500 K": 0.223, "600 K": 0.223}}, "dielectric_response": {"method": "Perturbation theory in r²SCAN+rVV10 by our DFT code, on one shifted k-point, with the ions' part from the harmonic modes at Γ. One soft mode can dominate that part in a cell.", "known_error": "These weren't checked against measurements, and defect levels in a quenched cell's gap can inflate them. In 99 chalcogenide cells the electronic constant was a median 6% above that of a method in VASP, and the static one 9%. In this cell, the program warned that the k-points may be too few for this response.", "electronic_dielectric_constant": 16.4, "static_dielectric_constant": 26.3, "mean_born_charges_e": {"Ge": 1.17, "In": 2.96, "Se": -2.38}}, "run_times": ["r²SCAN+rVV10 relaxation, perturbation theory with a field and Allen–Feldman sums in our DFT code (100 atoms): 1,028 s on 16 vCPUs (AMD EPYC)."]}